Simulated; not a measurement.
{"formula": "BaCuCl3", "space_group": "P2_1/c", "property": "Bader charges", "method": {"name": "r²SCAN+rVV10, with Bader's analysis of the density", "program": "our DFT code", "known_error": "In our tests on over 100 crystals, our DFT code's and VASP's mean charges of an element differed by 0.01 e in the median, and by about 0.3 e at most, in perchlorates, where our DFT code's match a calculation with all the electrons."}, "notes": ["A Bader charge is not an oxidation state: in a salt it's usually smaller, and in an alloy it also counts how the atoms share the space.", "Our own script averages the atoms' charges, and gives any maximum of the density on a bond between two like atoms of a non-metal or metalloid to those atoms.", "The remaining notes are on the crystal's structure and ground state.", "r²SCAN binds monovalent Cu in halides too weakly against divalent Cu and the metal, by 0.3 to 0.5 eV for each Cu atom in our tests against measurement. So it makes the real CuCl, CuBr and CuI unstable, and halides with less Cu too stable.", "r²SCAN+rVV10 puts Cu's and Ag's filled d levels too high, so such a compound's gap is typically 1 to 2 eV too narrow, and can close."], "structure": {"cell": {"a": 6.359, "b": 8.508, "c": 11.396, "beta": 124.07}, "sites": [["Ba", "4e", 0.1753, 0.1137, 0.2482], ["Cu", "4e", 0.145, 0.6209, 0.0629], ["Cl", "4e", 0.0947, 0.1769, 0.9508], ["Cl", "4e", 0.3167, 0.6803, 0.9414], ["Cl", "4e", 0.3442, 0.0328, 0.7488]], "relaxed_in": "r²SCAN+rVV10", "starting_structure": "a calculated one from the Alexandria database"}, "values": {"mean_charges_e": {"Ba": 1.61, "Cu": 0.55, "Cl": -0.72}, "mean_basin_volumes_Å3": {"Ba": 25.4, "Cu": 14.5, "Cl": 29.2}}, "ground_state": {"method": "r²SCAN+rVV10", "program": "our DFT code", "energy_above_hull_meV_per_atom": 28, "magnetic_order": "none"}, "run_times": {"this_property": ["Our DFT code, r²SCAN+rVV10 single point with Bader charges (20 atoms, 72 k-points): 37 s on 16 vCPUs (Intel Xeon)."]}}